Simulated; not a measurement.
{"step": "AlH3(N(CH3)3)* → AlH3* + N(CH3)3*", "covered_by": "Cl*, 12 in the cell, or 8.2 a nm²", "face": "θ-CuAl₂(001)", "about": "Part of a network of reactions for the thermal atomic layer deposition of CuAl2 on itself. The slab was cut from the crystal at rev-vdW-DF2's lattice (a = 6.044, c = 4.870 Å), and is 7.1 Å thick, with its lowest 55% of atoms held and Al outermost. In rev-vdW-DF2 it had the lowest surface energy of 29 endings of 9 low-index faces that aren't polar, each in its smallest cell, at chemical potentials midway between those of the film's equilibria with its two neighbouring solids. In rev-vdW-DF2's tests of this slab with Cl, CO and an adatom, a finer k-mesh than the energies' moved an energy of adsorption by up to 0.07 eV (5.8%), a wider cell (where the site was the same) by 0.02 eV (1.8%), and more held layers by 0.10 eV (8.0%), where the percentages are of those energies' mean size. The film is taken to be this form of the crystal, though it may grow in another, or be amorphous.", "method": "Plane-wave PAW DFT in our DFT code. rev-vdW-DF2 made the structures and vibrations, from starts that learned potentials proposed, and r²SCAN+rVV10, optB88-vdW and RPBE are single points on those structures. optB88-vdW is close kin to rev-vdW-DF2, so their agreement shows little. RPBE has no dispersion, so it binds large fragments too weakly, to the slab and to each other. A star marks what is adsorbed. Energies are electronic, with no zero-point energy unless they say so. PET-MAD ran with D3 dispersion. The slab is Al64Cu24, with its lowest 48 atoms held, in a cell of 1.46 nm² by 27.5 Å, with a dipole correction. Its k-mesh is 3×3 for structures and 3×3 for energies, which are extrapolated from a Gaussian smearing of 0.2 eV. Each energy had a search for lower electronic states. rev-vdW-DF2's also tested for a magnet, and the other methods have spin only where it found one. In a bond or a structure the slab's atoms are marked (s) and the layer's (l), and z is from the slab's highest atom under the layer alone. Atoms count as bonded within 1.22 times the sum of their covalent radii plus 0.1 Å, and hollows of different stacking aren't told apart. Wavenumbers are with the slab held still, so by the reduced mass the stretch of a bond to one of its atoms is too low, by up to about half where that atom is much the lighter. The layer is held still too, so the stretch of a heavy atom's bond to one of its light atoms can be several times too low. The layer's copies are spectators, and whatever the equation names is added to them. Every structure has that same count, which stay whole on the slab but are arranged anew, and its energy is taken against the layer alone, as its own search arranged it, which needn't be the lowest way. What is added can squeeze the spectators into the rest of a small cell, which can cost more than on a wide face at this coverage. Only a metal atom that is added, bare or in a complex, may bond to spectators, and not if one of its ligands is their like. Any other bond to one counts as another species, and so as another step. Whether such a layer would form, or last at a process's temperature, isn't tested here. Each reactant and product is at its lowest found, in a cell of its own with the whole layer. But AlH3(N(CH3)3)* was sought by landing the free molecule, so a lower form may lie behind a barrier. A path may pass through such a form, and the values still count from the given one.", "the_layer_alone_in_rev-vdW-DF2": {"copies_by_their_bonds": {"Cl to 2 Al": 8, "Cl to 1 Al": 4}, "it_rebuilds_the_face": "It moves atoms of the slab by up to about 0.8 Å."}, "search": "The learned potential PET-MAD began 36 scans and 80 guesses with the bonds half made, tried tops in 64 further arrangements of the spectators, and refined the lowest. DFT tried 5 of its lowest paths, and a lower one may exist. Moves between sites, of the spectators too, are taken to be faster than the step.", "known_errors": ["Against 15 barriers of small molecules on Ru, Rh, Ir and NiAl, derived from measurements (three are those of functionals that match molecular beams, one of them RPBE), the mean absolute error was 0.41 eV (46% of the mean size) in rev-vdW-DF2, 0.50 (55%) in r²SCAN+rVV10, 0.35 (39%) in optB88-vdW and 0.16 (18%) in RPBE. On average rev-vdW-DF2 put the 7 from the gas 0.56 eV (77%) too low, the 5 splittings on the surface 0.29 eV (31%) too low and the 3 recombinations 0.28 eV (22%) too high. In rev-vdW-DF2, 29 differences between them of over 0.2 eV (0.87 on average) were 58% off, and 86% had the right sign. So rev-vdW-DF2 missed our pass mark (0.2 eV and 25%, with differences under 50% off and 85% right in sign). RPBE met it. Trends between faces are barely tested. No measured case had a halogen, a precursor or a large ligand, or was on Mo or a silicide.", "In all 26 whole reactions that were checked against tabulated enthalpies (of metal halides, carbonyls and RuO₄), all four methods put the way from the gaseous precursor to the film too far uphill, by a mean 1.6 to 1.9 eV a molecule (47% to 57% of the mean size). Their spread doesn't show this error, and how it's shared among the steps is unknown.", "That check is of clean faces. Among spectators only two values were checked, water's binding among O on Ru and CO's barrier to burning among O on Rh (with 0.44 of a layer, against the measured 0.5), and the mean absolute error was 0.18 eV (20% of the mean size) in rev-vdW-DF2, 0.33 (37%) in r²SCAN+rVV10, 0.18 (21%) in optB88-vdW and 0.27 (30%) in RPBE. These are too few for a pass.", "A lower arrangement may exist. A fragment that is no step's reactant has seldom had such a start.", "Of 161 random states and tops on covered faces, a search twice as long from another seed found one lower by over 0.1 eV for 29 (18%), by 1.12 eV at most, and only a higher one for 25. It found one for 1 of the 2 that had none.", "In 14 random cases with no spin in the narrower cells, VASP's r²SCAN+rVV10 gave the saddles' heights over their two ends within 0.008 eV of this program's on average (1.0% of their mean size), and 0.04 eV at worst."], "outcome": "On the lowest proposed path DFT found no saddle, and its products relaxed straight back to the reactants. The path may rise further, so the barrier is a lower bound for it. The top is no stationary point: DFT relaxed it with its reacting coordinates held where PET-MAD's path was highest, and with springs on any other bond within the adsorbate that was about to part.", "top_above_the_reactants_eV": {"covered": {"rev-vdW-DF2": 1.43, "r²SCAN+rVV10": 1.52, "optB88-vdW": 1.52, "RPBE": 0.81, "range": "0.71 eV, 54% of their mean size (0.09 eV without RPBE)"}, "clean": {"rev-vdW-DF2": 0.82, "r²SCAN+rVV10": 0.97, "optB88-vdW": 0.81, "RPBE": 0.73}}, "top_above_the_free_molecule_eV": {"covered": {"rev-vdW-DF2": -0.67, "r²SCAN+rVV10": -0.8, "optB88-vdW": -0.8, "RPBE": 0.18, "range": "0.98 eV, 160% of their mean size (0.13 eV without RPBE)", "signs": "differ, but only by RPBE's"}, "clean": {"rev-vdW-DF2": -0.93, "r²SCAN+rVV10": -1.03, "optB88-vdW": -0.91, "RPBE": -0.31}}, "rates": {"about": "By transition-state theory, at kT/h over the highest in free energy of the top and the two sides, with no tunnelling, diffusion or count of equivalent paths. Where two fragments meet, a constant is per site, and is to be multiplied by both coverages. The adsorbate's atoms vibrate harmonically on a rigid slab, with imaginary modes and those under 50 cm⁻¹ raised to that, which understates the entropy of what is loosely bound. They leave out the layer's own vibrations and the entropy of its arrangements. The products apart have no energy here, so no rise to them is counted.", "°C": [200, 300, 400], "forward": {"rev-vdW-DF2_zero_point_change_to_the_top_eV": -0.09, "rev-vdW-DF2_prefactor_over_the_top_at_300_°C_per_s": "1.1e+14", "log10_rate_constant_per_s": {"rev-vdW-DF2": [-0.3, 2.2, 4.0], "r²SCAN+rVV10": [-1.3, 1.4, 3.4], "optB88-vdW": [-1.2, 1.5, 3.4], "RPBE": [6.3, 7.7, 8.7], "range": [7.6, 6.3, 5.3], "range_without_RPBE": [1.0, 0.8, 0.6]}}, "from_the_gas": {"about": "Of an ideal gas that is trapped at every collision, and then either leaves or takes this step, on 15 sites a nm². It assumes a free way to where the path begins, which may be a ready hole in the layer, so the real chance may be orders of magnitude lower.", "collisions_per_site_and_s_at_10_Pa": [8600.0, 7800.0, 7200.0], "log10_chance_per_collision_if_the_way_in_is_free": {"rev-vdW-DF2": [0.0, 0.0, -0.1], "r²SCAN+rVV10": [0.0, 0.0, 0.0], "optB88-vdW": [0.0, 0.0, 0.0], "RPBE": [-6.9, -6.4, -6.0], "range": [6.9, 6.4, 6.0], "range_without_RPBE": [0.0, 0.0, 0.1]}}}, "in_rev-vdW-DF2": {"apart": {"AlH3(N(CH3)3)*": "Al to 3 Al; H to 1 Al (×3); Al to a spectator's Cl"}, "along_the_path": {"before": {"eV_against_the_top_on_the_structures_mesh": -1.42, "parting_Al1–N6_Å": 2.03, "bonded": "Al to 3 Al; H to 1 Al (×3); Al to a spectator's Cl"}, "top": {"eV_against_the_top_on_the_structures_mesh": 0.0, "parting_Al1–N6_Å": 3.79, "bonded": "Al to 4 Al and 1 Cu; H to 1 Al (×3); Al to a spectator's Cl"}}, "at_the_top": {"bonds_to_the_slab_Å": {"Al1–Cu(s)": [2.57], "Al1–Al(s)": [2.71, 2.73, 2.74, 2.92], "H15–Al(s)": [1.78], "H16–Al(s)": [1.75], "H17–Al(s)": [1.72]}, "own_bonds_Å": {"C2–N6": 1.45, "N6–C7": 1.46, "N6–C11": 1.45, "Al1–H15": 1.69, "Al1–H16": 1.74, "Al1–H17": 1.73}, "bader_charge_e": -0.13, "bader_charges_e": {"Al1": 2.18, "C2": 0.34, "N6": -0.97, "C7": 0.34, "C11": 0.34}, "work_function_eV": {"the_layer_alone": 5.41, "with_it": 5.14}, "wavenumbers_cm-1": "45i 13 40 51 68 76 191 236 256 267 275 311 343 413 417 539 662 761 811 1029 1030 1039 1061 1083 1084 1145 1221 1251 1265 1265 1326 1373 1392 1393 1426 1428 1429 1432 1447 1456 1458 1517 2821 2821 2832 2965 2970 2978 3013 3015 3025", "to_the_nearest_spectators_Å": ["Al1–Cl(l) 2.23", "H17–Cl(l) 2.83", "H9–Cl(l) 3.07"], "structure_Å": "Al1 0.00 0.00 1.07; C2 -1.08 0.15 5.28; H3 -2.09 0.12 4.83; H4 -1.19 0.06 6.38; H5 -0.62 1.12 5.05; N6 -0.27 -0.93 4.73; C7 -0.88 -2.24 4.91; H8 -1.89 -2.24 4.46; H9 -0.28 -3.01 4.41; H10 -0.98 -2.50 5.99; C11 1.10 -0.89 5.20; H12 1.55 0.09 4.99; H13 1.17 -1.07 6.30; H14 1.69 -1.67 4.69; H15 -0.87 -1.44 1.17; H16 -1.46 0.93 1.20; H17 1.46 -0.94 1.10; Cu(s) 0.09 0.21 -1.50; Al(s) 1.02 2.30 -0.40; Al(s) 2.16 -0.69 -0.45; Al(s) -1.99 1.09 -0.46; Al(s) -0.87 -2.03 -0.51; Cl(l) 1.15 1.66 2.01; Cl(l) 1.72 -3.65 1.87; Cl(l) -1.66 -4.32 2.01"}}, "notes": ["AlH3(N(CH3)3)* is bound differently on the clean face (Al to 4 Al and 1 Cu; H to 1 Al (×3)), so the two faces' values are of unlike states."], "doubts": ["The barrier to getting through the layer from the gas has no estimate here, and may be what limits this step."], "notes_on_the_results": {"doubts": ["AlH3(N(CH3)3)*, with the layer, moves an atom of the slab by about 0.99 Å, so it doesn't simply lie on the face as that was cut.", "The top, with the layer, moves an atom of the slab by about 0.93 Å, so it doesn't simply lie on the face as that was cut."]}, "run_times": ["a search for a fragment's layers with the learned potential PET-MAD (108 atoms): 1,717 s on 16 vCPUs (AMD EPYC).", "anneals by molecular dynamics, and relaxations with a learned potential, and not DFT (100 atoms): 121 s on one shared H100.", "relaxations with a learned potential, and not DFT (100 atoms): 1 s on one shared H100.", "rev-vdW-DF2 relaxation of a slab in our DFT code, 5 runs (100 atoms): 139 to 292 s each on 16 vCPUs (AMD EPYC).", "rev-vdW-DF2 single point on a slab in our DFT code, with a search for lower electronic states, 4 runs (100 to 117 atoms): 59 to 606 s each on 16 vCPUs (AMD EPYC, Intel Xeon).", "a search for a fragment's poses with the learned potential PET-MAD (105 atoms): 1,548 s on 16 vCPUs (AMD EPYC).", "a search for a step's saddles with the learned potential PET-MAD, 2 runs (105 to 117 atoms): 1,500 to 2,811 s each on 16 vCPUs (AMD EPYC, Intel Xeon).", "a search for a fragment's poses among spectators with the learned potential PET-MAD (117 atoms): 1,177 s on 16 vCPUs (AMD EPYC).", "rev-vdW-DF2 search for a saddle and its ends in our DFT code, with the learned potential PET-MAD choosing the steps (117 atoms): 5,551 s on 16 vCPUs (Intel Xeon).", "r²SCAN+rVV10 single point on a slab in our DFT code, with a search for lower electronic states, 2 runs (100 to 117 atoms): 161 to 278 s each on 16 vCPUs (AMD EPYC, Intel Xeon).", "optB88-vdW single point on a slab in our DFT code, with a search for lower electronic states, 2 runs (100 to 117 atoms): 51 to 65 s each on 16 vCPUs (AMD EPYC).", "RPBE single point on a slab in our DFT code, with a search for lower electronic states, 2 runs (100 to 117 atoms): 47 s each on 16 vCPUs (AMD EPYC).", "rev-vdW-DF2 force constants of an adsorbate by finite differences in our DFT code, 3 runs (117 atoms): 1,280 to 1,615 s each on 16 vCPUs (AMD EPYC, Intel Xeon)."]}